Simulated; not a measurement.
{"formula": "RbTmP4O12", "space_group": "P2_1/c", "property": "point defect", "of": {"defect": "interstitial O"}, "method": {"name": "r²SCAN supercell at one k-point, searched from several starting structures in PBEsol, relaxed in VASP, given its energies by single points in our DFT code, corrected for its size, and set against HSE06's band edges", "program": "VASP 6.6.1 for the supercells' structures, with our DFT code for their energies, our DFT code for the band edges and the permittivity, and pydefect 0.10.1 for the correction", "known_error": "This sort of defect wasn't checked systematically, but donors' levels deeper than 0.1 eV were 0.4 eV from measured ones on average, and anion vacancies' 0.6 eV, and localised holes were up to 0.8 eV too deep; formation energies were 0.5 eV off for Schottky and Frenkel pairs, nearly all in halides, and a like calculation of neutral oxygen vacancies was 0.8 eV off. All those tests but the oxygen vacancies' had VASP's energies for the supercells, and not our DFT code's. The cells weren't relaxed again in our DFT code, which would usually change the energies only slightly. A capture's relaxation and emission peak are more sensitive to that."}, "notes": ["Charges from +2 to −2 were calculated, in a supercell of 72 atoms whose images lie 8.8 Å apart. There, at one mean-value k-point, away from Γ, VASP relaxed 16 defect structures with PBEsol, and then, with r²SCAN, the best at each charge that the defect held. A relaxation stops, often at its first step in the second functional, once it is predicted to gain under 4 meV more in the first or 8 meV in the second, and that gain is counted. One that runs out of steps may have up to 50 meV left. The size correction (after Kumagai and Oba) uses a static permittivity of 6.1 to 7.3 by axis.", "Aligned by the mean electrostatic potential, HSE06's valence-band top lies 0.85 eV below r²SCAN's, and its conduction-band bottom 0.32 eV above r²SCAN's, whose gap is 6.42 eV with the supercell's settings. The 4f electrons of Tm are held in the core, so any band edge, level or trapping that they would bring is left out. Unless it is said below, a deep level stays put while those edges move, so its depth changes by that edge's shift.", "The remaining notes are on the crystal's structure and ground state.", "Tm is calculated as trivalent, with its 4f electrons held in the core, so their moment and levels are left out. Its PAW file is pslibrary's, regenerated with an added f projector that was set by agreement with VASP.", "Tm's empty 4f level may really lie below the conduction band, and narrow the gap.", "The gap in r²SCAN is usually too narrow, unless a real 4f level lies inside it."], "caution": "Some of these results are doubtful; see the notes after them.", "values": {"host_band_gap_eV": 7.58, "stable_charges": [2, 1, 0, -1, -2], "transition_levels": [{"charges": "+2/+1", "above_valence_band_eV": 0.38, "below_conduction_band_eV": 7.2}, {"charges": "+1/0", "above_valence_band_eV": 1.59, "below_conduction_band_eV": 5.99}, {"charges": "0/-1", "above_valence_band_eV": null, "below_conduction_band_eV": null}, {"charges": "-1/-2", "above_valence_band_eV": 3.65, "below_conduction_band_eV": 3.93, "kind": "hole localised at the defect"}], "formation_energy_with_fermi_level_at_valence_band_top_eV": {"+2": 1.34, "+1": 1.72, "0": 3.31, "-1": null, "-2": null}, "formation_energy_with_fermi_level_in_mid_gap_eV": null, "growth_for_these_energies": {"favours_the_defect": "most", "chemical_potentials_from_elements_at_0_K_eV": {"O": -1.1}, "in_equilibrium_with": ["O₂ gas at 1000 K and 1 bar"]}, "opposite_growth": {"chemical_potentials_from_elements_at_0_K_eV": {"O": -3.18}, "in_equilibrium_with": ["elemental P", "solid RbTmP₂O₇ from the Materials Project"], "adds_to_formation_energy_eV": 2.08}, "unpaired_electrons": {"+2": 0, "+1": 1, "0": 0, "-1": 1, "-2": 0}, "capture_of_a_carrier": {"charge_before": -1, "captures": "electron", "zero_phonon_line_eV": 3.93, "relaxation_energy_eV": 1.9, "mean_phonon_energy_meV": 74, "huang_rhys_factor": 25.7, "classical_barrier_to_nonradiative_capture_eV": 0.54, "emission_peak_if_radiative_eV": 2.03, "emission_width_at_300_K_eV": 0.94}}, "structure": {"cell": {"a": 10.199, "b": 8.793, "c": 12.685, "beta": 124.13}, "sites": [["Rb", "4e", 0.2331, 0.0629, 0.0428], ["Tm", "4e", 0.3158, 0.7278, 0.8176], ["P", "4e", 0.0248, 0.0241, 0.2802], ["P", "4e", 0.1985, 0.6128, 0.0247], ["P", "4e", 0.3272, 0.1708, 0.3685], ["P", "4e", 0.3906, 0.0919, 0.7424], ["O", "4e", 0.0364, 0.5508, 0.9011], ["O", "4e", 0.0737, 0.5868, 0.7191], ["O", "4e", 0.1349, 0.5933, 0.3016], ["O", "4e", 0.1555, 0.1571, 0.3455], ["O", "4e", 0.1634, 0.7146, 0.0997], ["O", "4e", 0.269, 0.0469, 0.5967], ["O", "4e", 0.2807, 0.2102, 0.756], ["O", "4e", 0.2973, 0.6727, 0.9818], ["O", "4e", 0.3719, 0.0256, 0.3367], ["O", "4e", 0.4249, 0.5427, 0.325], ["O", "4e", 0.4317, 0.2437, 0.4949], ["O", "4e", 0.4745, 0.6773, 0.7429]], "relaxed_in": "r²SCAN", "starting_structure": "a calculated one from the Materials Project"}, "ground_state": {"method": "r²SCAN", "program": "our DFT code", "energy_above_hull_meV_per_atom": 0, "magnetic_order_without_4f_moments": "none"}, "notes_on_the_results": {"notes": ["The formation energies and levels are from single points in our DFT code with r²SCAN, at the same k-point, on the structures that VASP relaxed: the perfect cell's and the defect's at charges of +2, +1, 0, −1 and −2, and also as the trapped hole distorts it. The elements' energies are our DFT code's too, as the chemical potentials are. The structures, the spins, the orbitals that decide which states count and the relaxation that follows a capture are VASP's. So are r²SCAN's own gap and band edges above, and the energy by which the perfect crystal traps a carrier, which therefore compares only roughly with the energies here. Our DFT code holds the 4f electrons of Tm in the core too, with an f projector that was set by agreement with VASP.", "The level (0/−1) isn't settled, since if the localised hole comes out too deep, it comes out too near the valence band. At the level (−1/−2) the hole is localised on a pair of O that were 2.47 Å apart. Its energy is taken from the orbital that it empties, in the distorted cell with that orbital filled, since r²SCAN would spread it out, and moves with the valence-band top from r²SCAN to HSE06.", "At a charge of −2, it has 1 P at 1.49 Å, and one P atom has moved 1.0 Å towards it. At a charge of 0, it has 1 O at 1.54 Å and 1 P at 1.76 Å. At a charge of +1, with one unpaired electron and 69% of the atoms' spin on one O, it has 1 O at 1.36 Å. At a charge of +2, it has 2 O at 1.45 to 1.50 Å. At a charge of −1 the defect has the localised hole. It is shared by two O, which close from 2.47 to 2.23 Å and hold 50% and 41% of its orbital.", "From its element at 0 K, whatever else that would form, it costs 1.10 eV less.", "At a charge of −1 the defect can capture an electron from the conduction-band bottom, which frees 3.93 eV. The atoms then move, by 4.0 amu^½ Å in mass-weighted distance, and give 1.90 eV to phonons, so the emission peaks at 2.03 eV. Of that relaxation, 0.66 eV is the correction for the cell's size, mostly for the ions' polarisation beyond it. The motion and its forces are only those within the cell. By the forces that set off that motion, the phonons' mean energy is 74 meV, and so the Huang–Rhys factor is 26. That makes the band 0.88 eV wide at half its height in the cold, and 0.94 eV at 300 K. The two states' parabolas cross 0.54 eV up, which is the classical barrier to capture without light. Any error in HSE06's gap passes into these energies. Stiff modes rule the phonons' mean energy, so the Huang–Rhys factor is a lower bound. The electron is taken from its band's edge, though by this method it first traps itself in this crystal, by 1.59 eV, which would lower the zero-phonon line by as much. In our tests in GaN, this method's emission peaks were 0.15 to 0.9 eV too low.", "By this method a hole also traps itself in the perfect crystal, by 1.06 eV, so no more than the rest of its depth binds it to the defect.", "O₂ is taken as no richer than at 1000 K and 1 bar, and all else is at 0 K. With the Fermi level near enough to the conduction-band bottom its energy is below zero, so it would form until it had pushed the Fermi level back.", "The level (+2/+1) lies inside r²SCAN's own valence band, and would leave the gap if it moved with that edge to HSE06's. The charge −1 may not be stable, since its hole moves with a band edge that may lie far beyond HSE06's. By this method, the last hole at a charge of +2 is bound hardly more deeply, if at all, than one that traps itself in the perfect crystal, which gains 1.06 eV with its self-interaction avoided. So it may belong or pass to the host, and that charge may not be stable. The charge 0 is stable by only 0.08 eV, which is within this method's error, so it may not be stable at all. Each charge's spin was chosen at a k-point that splits degenerate levels, and in PBEsol unless another came close there, so a higher one may be the true one. Only its likeliest places were calculated, so a lower one may have been missed. Only the nearest neighbours are listed, so longer bonds may be left out. HSE06 often makes so wide a gap too narrow, by a few tenths of an eV or, in the widest, by over 2 eV, so levels may lie further from one edge or both than is given, and one just inside the true gap may be missed. The edges' error also passes into the formation energies of charged states, and of those with a shallow or localised carrier.", "At one or more charges, the potentials at the distant atoms, on which the correction for the supercell's size is aligned, disagree among themselves. So that correction is unusually uncertain there, and the values that it's likeliest to spoil aren't given."]}, "run_times": {"this_property": ["Our DFT code, r²SCAN single point (72 atoms, 18 k-points): 15 s on 16 vCPUs (AMD EPYC).", "Our DFT code, HSE06 single point with band energies (72 atoms, 8 k-points, bands at 1 k-point): 6.5 min on 32 vCPUs (Intel Xeon).", "Our DFT code, r²SCAN single point with band energies (72 atoms, 24 k-points, bands at 4 k-points): 28 s on 16 vCPUs (Intel Xeon).", "Our DFT code, r²SCAN DFPT Γ-point phonons, permittivity and Born charges with their ground state (72 atoms, 18 k-points): 2.2 h on 16 vCPUs (AMD EPYC).", "pydefect, finite-size charge corrections, 25 runs: 2 to 5 s each on 4 vCPUs, summing to 93 s.", "Our DFT code, r²SCAN single point, 7 runs (1 k-point): from 10 s (73 atoms, spin-polarised, charged cell) to 28 s (73 atoms, charged cell) on 16 vCPUs (Intel Xeon), summing to 2.2 min.", "Our DFT code, r²SCAN single point with band energies (72 atoms, 24 k-points, bands at 11 k-points): 97 s on 16 vCPUs (Intel Xeon).", "Its runs, timed or not, include those on the perfect crystal, and any on an element, but not those behind its hull of competing phases."]}}